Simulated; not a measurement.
{"formula": "Cs4Cd2PbGe", "space_group": "Amm2", "property": "orbital make-up of the electronic states", "method": {"name": "r²SCAN, with Löwdin's projections of the states", "program": "our DFT code", "known_error": "In our tests on 61 crystals, our DFT code and VASP agreed within 0.05 eV on a centre and 1 point on a share nine times in ten, but another choice of orbitals often changes a share by 10 to 60% of itself, and typically moves a centre by 0.1 eV, or by 0.3 for an early metal's d and 0.7 for a metal's p."}, "notes": ["Our DFT code projects the states on free atoms' orbitals, made orthogonal by Löwdin's method, and our own script averages over energy, so counts and shares are approximate.", "A shell's centre is the mean energy of the middle 80% of its filled states, over all its element's atoms, and its marks are the means around their 10% and 90% points. Its count includes its share of the bonds, so a formally empty shell has one too.", "In our tests against measurement (in arXiv:1505.05245 and arXiv:2007.11150), r²SCAN put the d states of Zn and Cd 1.6 to 3.2 eV too high.", "Energies are from the valence-band top, and states are counted down to −17 eV. A shell may have gaps between its marks, so its centre is a mean and needn't be a level. Weight in a distant band can pull a mark far out, and the centre too.", "The shares of the highest filled and the lowest empty state are means over any states that are degenerate with them. Those within 0.3 eV can differ, since a flatter band nearby can outweigh that state.", "The empty d shell of Cs isn't projected on, so the other atoms' shares take in part of that weight.", "These states are calculated without spin–orbit coupling, which would split Cs 5p and Pb 6p.", "The remaining notes are on the crystal's structure and ground state.", "Without spin–orbit coupling, the gap in r²SCAN of a compound of Pb, Bi or Po can be far wider than the real one, as it is in PbTe and Bi₂Te₃."], "caution": "Some of these results are doubtful; see the notes after them.", "values": {"filled_shells": {"Cs 5p": {"electrons_per_atom": 6.0, "centre_eV": -10.35, "lower_mark_eV": -10.7, "upper_mark_eV": -10.0}, "Cd 4d": {"electrons_per_atom": 10.0, "centre_eV": -8.87, "lower_mark_eV": -9.3, "upper_mark_eV": -8.6}, "Pb 6s": {"electrons_per_atom": 1.8, "centre_eV": -7.89, "lower_mark_eV": -9.6, "upper_mark_eV": -5.7}, "Pb 6p": {"electrons_per_atom": 3.9, "centre_eV": -0.98, "lower_mark_eV": -3.3, "upper_mark_eV": -0.2}, "Ge 4s": {"electrons_per_atom": 1.8, "centre_eV": -7.33, "lower_mark_eV": -9.6, "upper_mark_eV": -4.0}, "Ge 4p": {"electrons_per_atom": 3.9, "centre_eV": -1.08, "lower_mark_eV": -3.5, "upper_mark_eV": -0.3}}, "shares_within_0.3_eV_of_the_valence_band_top_percent": {"Pb 6p": 46, "Ge 4p": 31, "Cd 4d": 1, "the rest": 22}, "shares_within_0.3_eV_of_the_conduction_band_bottom_percent": {"Ge 4p": 13, "Pb 6p": 5, "the rest": 81}, "shares_of_the_highest_filled_state_percent": {"Pb 6p": 46, "Ge 4p": 34, "Cd 4d": 1, "the rest": 19}, "shares_of_the_lowest_empty_state_percent": {"Ge 4p": 13, "Pb 6p": 2, "Ge 4s": 1, "the rest": 84}}, "structure": {"cell": {"a": 6.976, "b": 11.953, "c": 8.611}, "sites": [["Cs", "4d", 0, 0.1646, 0], ["Cs", "4e", 0.5, 0.1708, 0.2926], ["Cd", "4c", 0.2669, 0, 0.6656], ["Pb", "2a", 0, 0, 0.4166], ["Ge", "2b", 0.5, 0, 0.9014]], "relaxed_in": "r²SCAN", "starting_structure": "a calculated one from the Open Quantum Materials Database"}, "ground_state": {"method": "r²SCAN", "program": "our DFT code", "energy_above_hull_meV_per_atom": 1, "magnetic_order": "none"}, "notes_on_the_results": {"notes": ["The highest energy at which Cs 5p holds most of the states is −9.97 eV, and the next band begins 0.15 eV above that.", "The rest of the states lies in shells that aren't named, such as most elements' outer s, or in no orbital, as between the atoms. At the conduction-band bottom it is so large that the named shells are a poor description. Most metals' empty p shells aren't projected on, so their neighbours' counts and shares take in part of that weight."]}, "run_times": {"this_property": ["Our DFT code, r²SCAN single point with density of states (8 atoms, 5×5×5 k-mesh, 8×8×8 k-mesh for the density of states): 32 s on 16 vCPUs (Intel Xeon)."]}}